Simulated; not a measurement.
{"material": "amorphous SiO₂/largely crystalline HfO₂ with an oxide layer of Lu", "family": "dipole layers between amorphous silica and largely crystalline hafnia", "design": {"dopant": "Lu", "codopant": null, "share": 50}, "added_cations_1e14_per_cm2": {"Lu": 7.26}, "method": "Learned potentials made this structure. NEP89 quenched the two films, and PET-MAD relaxed them, and then, with every mass set to 25 u, melted the middle of the stack at 5000 K, held it at 3200 K for 4.5 ps, cooled it to 1400 K in 9 ps and then to 100 K, and relaxed it. r²SCAN at 500 eV (PAW, Γ point, dipole correction) then relaxed it for up to 12 steps, towards 0.12 eV/Å. Atoms tagged 0 stayed where the potentials put them, and those tagged 2 moved as one body. The undoped stacks' and crystalline oxides' values were calculated beforehand in the DFT code, with the same PAW files. A threshold shift is the vacuum step of a blank, which is the same stack with a layer of HfO₂, less this stack's.", "check_against_measurements": "This method missed its check: for six elements, differences between mean shifts were 0.32 V off, where 0.25 was allowed and predicting no change gives 0.44. That supports a large change's direction, and not its size. The other quantities are unchecked. No measured shift was compared for Lu.", "limits": "There is no silicon channel, gate metal or fixed charge, and the layer was put at the interface by hand. The potentials have no explicit long-range electrostatics. PET-MAD's energies favour large dipoles more than r²SCAN's do, so it probably exaggerates differences between layers. The slab's free faces can set its gap. The melt's height is fixed by an assumed volume for each oxide, which the added thickness mostly repeats.", "note": "This is one small glass. Its step scatters from glass to glass by 0.6 to 1.2 V, depending on the layer, so only the mean of many is a prediction. A state's shares are as the DFT code divides it among the atoms, and another division would give other shares.", "zero_of_the_shifts": "The blank only adds HfO₂ to HfO₂, which should shift nothing, yet its vacuum step lies 0.26 ± 0.05 V from that of the stack with no layer, for an unknown cause. So the zero of these shifts is unsure by about that much, and those from the blank were mostly more negative than the measured ones. This layer's mean shift is negative from the blank and positive from the stack with no layer, so the calculation doesn't show which way it moves a threshold.", "threshold_shift_of_all_cells_V": {"mean": -0.252, "standard_error": 0.076, "cells": 128, "mean_from_the_stack_with_no_layer": 0.013}, "r2SCAN": {"vacuum_step_hafnia_less_silica_eV": -1.336, "slab_gap_eV": 4.137, "highest_filled_state_shares": {"O": 0.9, "Si": 0.03, "Hf": 0.0, "Lu": 0.06}, "lowest_empty_state_shares": {"O": 0.4, "Si": 0.0, "Hf": 0.6, "Lu": 0.0}, "threshold_shift_V": -0.078, "largest_force_left_eV_per_angstrom": 0.072, "dopants": {"Lu": {"effective_coordination_number": 5.13, "oxygen_bond_angstrom": 2.204, "share_of_its_oxygens_on_Si": 0.66, "share_of_its_oxygens_on_Hf": 0.34}}, "Si_O_Si_bridges": 37, "oxygens_on_one_Si": 22, "O_O_bonds": 0}, "structure_from_the_learned_potentials": {"cell_angstrom": [10.5, 10.5, 29.0], "elements": "O O O O O Si Si O Si Si Si O Si Si O O O Si O Si Si O O Si Si Si O O O O O Si O O O O O O O O Si O O O Si O O O O O O O O Si O O O Si Si O Si Si Si O Si O Si O O O O O Hf O O O Hf O Hf O O O O O O O Hf O O O Hf Hf O O O O Hf O O O O O O Hf Hf O Hf O Hf O O Hf O O Hf Hf O O Hf O Hf O Hf O Hf O Hf O O Hf O Hf O O Hf O O O O O O O Hf Hf O Lu O O O Lu O O O Lu O O Lu O Lu Lu Lu O O Lu", "tags": "10101100000011110010110100110001001100111010000101011100101101001011011021122222121211221221222121211111111222211122211221121112221212122121121111111111111111111111", "positions_angstrom": [[1.326, 8.841, 11.665], [6.463, 9.793, 5.308], [0.027, 6.692, 11.477], [7.145, 3.904, 5.689], [8.047, 6.073, 12.401], [9.419, 0.787, 9.091], [5.062, 9.721, 6.147], [4.737, 3.018, 6.232], [2.286, 0.317, 6.226], [1.471, 7.931, 7.495], [6.609, 5.971, 8.582], [3.157, 4.156, 7.963], [1.05, 9.406, 10.183], [9.979, 4.717, 14.729], [1.298, 8.24, 9.087], [8.945, 5.907, 15.202], [5.326, 6.929, 8.207], [5.747, 4.28, 6.424], [2.063, 0.164, 10.086], [3.699, 2.698, 7.422], [1.006, 7.512, 12.527], [4.615, 3.969, 10.528], [3.79, 0.089, 5.59], [6.212, 6.589, 17.604], [8.681, 3.822, 6.257], [6.807, 9.943, 8.576], [10.051, 10.054, 9.937], [5.922, 9.658, 15.285], [4.597, 8.189, 6.037], [6.177, 4.528, 7.975], [0.676, 4.201, 8.601], [5.004, 2.472, 10.146], [8.748, 3.639, 7.877], [8.982, 10.395, 5.369], [1.953, 1.874, 12.377], [6.751, 6.078, 10.163], [1.889, 9.407, 6.938], [8.011, 6.479, 7.861], [9.786, 2.194, 9.802], [7.782, 0.662, 9.139], [2.166, 4.214, 9.254], [4.516, 2.015, 8.641], [3.528, 4.31, 13.126], [9.978, 0.842, 7.586], [9.97, 1.032, 5.97], [5.452, 10.163, 7.686], [8.366, 7.775, 5.546], [2.168, 2.769, 10.083], [2.732, 6.909, 7.243], [2.896, 2.948, 15.562], [0.962, 0.732, 5.362], [0.172, 7.824, 13.842], [6.519, 2.342, 10.758], [3.742, 5.918, 13.435], [9.45, 2.54, 5.61], [2.49, 1.681, 7.1], [9.275, 4.572, 10.506], [7.912, 9.303, 5.887], [2.556, 1.42, 10.968], [6.434, 9.262, 10.002], [9.066, 6.73, 6.601], [9.447, 5.56, 11.817], [4.341, 6.862, 6.898], [4.889, 5.607, 5.993], [5.25, 10.3, 13.965], [9.337, 5.275, 5.919], [9.744, 3.7, 9.172], [9.261, 3.355, 15.099], [0.046, 7.358, 6.931], [2.169, 5.259, 10.431], [1.282, 4.16, 18.156], [7.828, 9.237, 7.521], [9.527, 9.388, 22.151], [4.841, 7.34, 18.069], [1.472, 2.131, 19.65], [0.14, 0.638, 21.872], [6.859, 7.638, 23.242], [5.707, 2.388, 23.682], [4.268, 2.386, 22.162], [2.899, 9.38, 23.624], [8.922, 9.513, 15.951], [0.455, 5.889, 23.688], [9.127, 2.446, 19.983], [5.708, 5.892, 23.682], [9.157, 4.108, 17.897], [1.584, 9.683, 15.909], [6.859, 4.139, 23.248], [2.898, 5.883, 23.636], [1.642, 9.522, 18.752], [0.141, 4.137, 21.875], [9.524, 2.389, 22.154], [7.137, 9.627, 16.826], [2.862, 0.637, 21.677], [5.388, 4.136, 21.866], [2.899, 2.379, 23.64], [3.976, 9.373, 20.014], [9.526, 5.889, 22.15], [4.049, 2.308, 19.958], [0.456, 2.386, 23.691], [9.353, 0.669, 18.103], [2.12, 6.546, 17.75], [5.074, 6.377, 12.637], [6.62, 0.817, 18.016], [5.26, 2.377, 17.922], [8.017, 0.513, 19.538], [3.858, 0.527, 14.448], [10.47, 2.506, 18.331], [5.389, 7.635, 21.856], [4.27, 5.884, 22.161], [2.865, 7.624, 21.676], [8.146, 2.392, 23.62], [8.579, 7.748, 19.523], [9.369, 9.514, 20.132], [3.677, 0.92, 17.687], [1.607, 7.634, 23.261], [1.606, 4.133, 23.267], [8.115, 4.138, 21.663], [9.88, 7.88, 17.965], [2.764, 4.826, 16.393], [8.115, 0.642, 21.662], [6.856, 0.639, 23.245], [9.498, 5.902, 19.983], [2.796, 0.464, 19.534], [8.146, 9.389, 23.612], [2.782, 3.899, 19.573], [6.53, 3.205, 19.181], [0.185, 9.735, 17.25], [2.863, 4.126, 21.683], [0.456, 9.386, 23.689], [4.272, 9.385, 22.154], [5.754, 2.604, 16.032], [1.608, 0.634, 23.263], [0.874, 1.373, 16.959], [0.143, 7.639, 21.867], [8.026, 4.35, 19.536], [5.708, 9.388, 23.675], [8.147, 5.892, 23.614], [3.625, 5.789, 20.042], [8.117, 7.636, 21.66], [7.258, 9.147, 18.885], [7.073, 7.638, 16.699], [5.386, 0.638, 21.86], [2.584, 0.903, 15.998], [3.24, 7.544, 19.154], [6.111, 1.114, 13.471], [0.02, 5.879, 17.56], [6.29, 3.954, 13.678], [10.301, 4.698, 13.039], [2.339, 6.608, 12.878], [4.66, 2.673, 14.148], [7.138, 6.252, 18.982], [5.235, 9.402, 12.618], [4.196, 1.35, 11.077], [8.717, 8.011, 14.342], [3.887, 3.986, 17.898], [6.137, 5.211, 16.835], [7.275, 4.086, 15.484], [0.847, 5.05, 15.596], [1.781, 4.011, 12.081], [6.804, 0.285, 11.643], [6.438, 7.755, 11.658], [7.854, 9.02, 12.634], [3.734, 5.927, 15.066], [6.285, 4.544, 11.676]]}, "structure_after_r2SCAN": {"cell_angstrom": [10.5, 10.5, 29.0], "elements": "O O O O O Si Si O Si Si Si O Si Si O O O Si O Si Si O O Si Si Si O O O O O Si O O O O O O O O Si O O O Si O O O O O O O O Si O O O Si Si O Si Si Si O Si O Si O O O O O Hf O O O Hf O Hf O O O O O O O Hf O O O Hf Hf O O O O Hf O O O O O O Hf Hf O Hf O Hf O O Hf O O Hf Hf O O Hf O Hf O Hf O Hf O Hf O O Hf O Hf O O Hf O O O O O O O Hf Hf O Lu O O O Lu O O O Lu O O Lu O Lu Lu Lu O O Lu", "tags": "10101100000011110010110100110001001100111010000101011100101101001011011021122222121211221221222121211111111222211122211221121112221212122121121111111111111111111111", "positions_angstrom": [[1.191, 8.805, 11.693], [6.463, 9.793, 5.308], [-0.026, 6.615, 11.377], [7.145, 3.904, 5.689], [7.992, 6.024, 12.407], [9.407, 0.786, 9.083], [5.062, 9.721, 6.147], [4.737, 3.018, 6.232], [2.286, 0.317, 6.226], [1.471, 7.931, 7.495], [6.609, 5.971, 8.582], [3.157, 4.156, 7.963], [1.002, 9.379, 10.197], [9.82, 4.406, 14.52], [1.286, 8.238, 9.09], [8.829, 5.55, 15.172], [5.326, 6.929, 8.207], [5.747, 4.28, 6.424], [2.036, 0.124, 10.122], [3.699, 2.698, 7.422], [0.886, 7.433, 12.496], [4.637, 3.973, 10.476], [3.79, 0.089, 5.59], [5.952, 6.276, 17.3], [8.681, 3.822, 6.257], [6.807, 9.943, 8.576], [10.013, 10.042, 9.931], [5.451, 9.281, 15.078], [4.597, 8.189, 6.037], [6.177, 4.528, 7.975], [0.676, 4.201, 8.601], [4.976, 2.455, 10.154], [8.748, 3.639, 7.877], [8.982, 10.395, 5.369], [1.82, 1.871, 12.351], [6.741, 6.052, 10.156], [1.889, 9.407, 6.938], [8.011, 6.479, 7.861], [9.797, 2.188, 9.797], [7.771, 0.68, 9.108], [2.168, 4.211, 9.24], [4.516, 2.015, 8.641], [3.43, 4.26, 13.037], [9.978, 0.842, 7.586], [9.97, 1.032, 5.97], [5.452, 10.163, 7.686], [8.366, 7.775, 5.546], [2.142, 2.754, 10.05], [2.732, 6.909, 7.243], [2.702, 2.752, 15.304], [0.962, 0.732, 5.362], [-0.04, 7.588, 13.779], [6.47, 2.263, 10.794], [3.648, 5.856, 13.371], [9.45, 2.54, 5.61], [2.49, 1.681, 7.1], [9.161, 4.566, 10.415], [7.912, 9.303, 5.887], [2.479, 1.419, 10.967], [6.432, 9.255, 9.976], [9.066, 6.73, 6.601], [9.357, 5.527, 11.721], [4.341, 6.862, 6.898], [4.889, 5.607, 5.993], [4.971, 10.084, 13.767], [9.337, 5.275, 5.919], [9.743, 3.687, 9.147], [9.136, 3.001, 14.744], [0.046, 7.358, 6.931], [2.186, 5.257, 10.409], [0.943, 3.915, 17.922], [7.828, 9.237, 7.521], [9.194, 9.1, 21.824], [4.576, 7.029, 17.741], [1.16, 1.834, 19.334], [-0.194, 0.35, 21.545], [6.525, 7.349, 22.915], [5.374, 2.1, 23.354], [3.934, 2.098, 21.835], [2.566, 9.091, 23.297], [8.564, 9.281, 15.686], [0.121, 5.6, 23.36], [8.836, 2.174, 19.677], [5.374, 5.603, 23.354], [8.784, 3.782, 17.532], [1.275, 9.488, 15.57], [6.526, 3.85, 22.92], [2.564, 5.594, 23.308], [1.267, 9.301, 18.42], [-0.193, 3.848, 21.548], [9.191, 2.1, 21.827], [6.765, 9.306, 16.536], [2.528, 0.348, 21.349], [5.054, 3.848, 21.538], [2.565, 2.09, 23.313], [3.643, 9.082, 19.68], [9.192, 5.6, 21.823], [3.724, 2.007, 19.653], [0.122, 2.097, 23.364], [9.038, 0.428, 17.796], [1.834, 6.276, 17.454], [5.007, 6.287, 12.612], [6.252, 0.464, 17.736], [4.925, 2.054, 17.676], [7.694, 0.248, 19.21], [3.581, 0.353, 14.141], [10.167, 2.237, 18.03], [5.055, 7.346, 21.529], [3.937, 5.596, 21.834], [2.531, 7.336, 21.349], [7.813, 2.103, 23.292], [8.314, 7.469, 19.192], [9.043, 9.243, 19.81], [3.326, 0.649, 17.359], [1.274, 7.345, 22.934], [1.272, 3.845, 22.94], [7.782, 3.85, 21.335], [9.6, 7.608, 17.629], [2.573, 4.636, 16.156], [7.781, 0.354, 21.335], [6.522, 0.35, 22.918], [9.191, 5.593, 19.642], [2.456, 0.17, 19.205], [7.813, 9.1, 23.285], [2.451, 3.607, 19.276], [6.269, 2.79, 18.936], [-0.141, 9.514, 16.893], [2.529, 3.837, 21.356], [0.123, 9.097, 23.361], [3.938, 9.096, 21.826], [5.502, 2.301, 15.828], [1.274, 0.346, 22.936], [0.538, 1.158, 16.611], [-0.19, 7.35, 21.54], [7.691, 4.056, 19.207], [5.374, 9.1, 23.348], [7.814, 5.604, 23.287], [3.336, 5.502, 19.728], [7.784, 7.348, 21.333], [6.971, 8.83, 18.556], [6.82, 7.299, 16.364], [5.052, 0.35, 21.533], [2.257, 0.721, 15.653], [2.975, 7.241, 18.833], [5.972, 0.86, 13.47], [-0.3, 5.602, 17.222], [6.184, 3.727, 13.598], [10.15, 4.575, 12.875], [2.246, 6.568, 12.83], [4.461, 2.48, 13.916], [6.842, 5.974, 18.7], [5.02, 9.314, 12.35], [4.113, 1.411, 11.134], [8.456, 7.642, 14.204], [3.608, 3.714, 17.656], [5.916, 4.853, 16.613], [7.162, 3.647, 15.422], [0.706, 4.741, 15.32], [1.668, 4.003, 12.018], [6.809, 0.206, 11.662], [6.251, 7.705, 11.547], [7.67, 8.86, 12.604], [3.604, 5.855, 14.993], [6.28, 4.482, 11.675]]}, "run_times": ["melt and quench of 2 cells with the learned potential PET-MAD, 64 runs (164 atoms): 2,737 to 4,659 s each on 4 vCPUs (AMD EPYC, Intel Xeon).", "r²SCAN relaxation, 128 runs (164 atoms): 130 to 1,307 s each on 16 vCPUs (AMD EPYC, Intel Xeon).", "HSE06 single point, 4 runs (164 atoms): 473 to 563 s each on 16 vCPUs (AMD EPYC)."]}